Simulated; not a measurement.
{"molecule": "YCl2(NHtBu)", "what": "The cross section and rate for the ionisation of (tert-butylamido)dichloroyttrium by electrons, with its polarisability, in the gas", "formula": "C4H10Cl2NY", "ligands": {"NHtBu": "tert-butylamido"}, "about": "Each species is calculated as one molecule in vacuum, in its lowest form found. Molecules are chosen to fill series, and some have never been made.", "series": ["The ions of MCl2(NHtBu), in the gas", "The ions of YCl2X, in the gas"], "method": {"structure": "The lowest form found of the neutral, a singlet, from starts that the learned potential OrbMol-v2 proposed. It was relaxed in ωB97X-D3(BJ), in PySCF.", "cross_section": "The binary-encounter-Bethe (BEB) model of Kim and Rudd (Phys. Rev. A 50, 3954), a formula with no fitted constant, on the binding and kinetic energies of Hartree–Fock orbitals from PySCF 2.15.1. Those are in def2-TZVP. The level with the largest share (100%) of the orbital that ωB97X-D3(BJ)'s ion lacks is moved to ωB97M-V's vertical ionisation energy, as is any that lies above that, and the others keep Hartree–Fock's energies, which are often too deep. The rates depend strongly on those levels, so they're rougher than the peak. It's the total over all the ions that a collision gives, but leaves out excitation followed by autoionisation. Orbitals of like energies are listed together. Atoms beyond Ne have that basis uncontracted, and SBKJC core potentials, after Huo and Kim (Chem. Phys. Lett. 319, 576). Ionisation from those cores is left out.", "on_G₀W₀'s_levels": "The same sum, on ωB97X-D3(BJ)'s orbitals in that basis, with their binding energies from PySCF's G₀W₀ (density-fitted, by analytic continuation), and with no level moved. Each estimates a band of the photoelectron spectrum, without spin–orbit coupling, though beyond about 20 eV a real band often breaks up into satellites. Levels that DFT puts deeper than 40 eV only keep DFT's energies, and are marked so. A level's make-up is Löwdin's, in the free atoms' orbitals.", "dipole_and_polarisability": "ωB97M-V without its VV10 term, in PySCF, with all electrons in x2c-TZVPPall and diffuse functions. The polarisability is the electronic part alone, from the dipole in small static fields."}, "checks_against_measurements": ["On 1 measured peak cross section of a transition metal's compound, BEB on Hartree–Fock's levels is off by 0.30 Å² (2.0%), but that is too few to judge. BEB on G₀W₀'s levels is off by 9.7%.", "The rates, and the cross sections away from the peak, aren't checked.", "On 23 measured first photoelectron bands of transition metals' compounds (mostly closed shells), G₀W₀ is off by a mean of 0.25 eV (2.6%) and at most 0.7 eV, which passes the limit of 5% that was set beforehand. Their deeper levels aren't checked.", "On 16 measured polarisabilities (of hydrides, halides, three metallocenes and OsO4), ωB97M-V is off by a mean of 0.31 Å³ (3.6%), which passes the limit of 6% that was set beforehand, as do its trends. It had no case like this one, so this counts as unchecked."], "vertical_ionisation_energy_eV": {"ωB97M-V": 8.8, "PBE0-D3(BJ)": 8.64, "r²SCAN-D4": 8.57, "B2GP-PLYP-D3(BJ)": 8.82, "CCSD(T)": 8.91}, "Hartree–Fock_orbitals_[binding_eV,kinetic_eV,electrons]": [[10.0, 39.6, 2, "moved to the ionisation energy"], [11.9, 29.2, 2], [12.0, 22.6, 4], [12.2, 21.6, 2], [12.4, 32.5, 2], [12.6, 26.6, 2], [13.1, 25.5, 2], [13.3, 33.7, 4], [14.2, 28.2, 2], [14.4, 32.5, 2], [15.0, 26.8, 2], [15.4, 27.8, 2], [16.8, 27.1, 4], [17.5, 29.0, 2], [20.5, 37.3, 2], [25.6, 34.7, 4], [27.5, 42.2, 2], [28.1, 16.5, 4], [31.7, 42.0, 2], [36.6, 35.5, 6], [61.6, 24.3, 2], [305.7, 435.9, 8], [422.4, 601.9, 2]], "BEB_cross_section_Å²": {"10 eV": 0.189, "12 eV": 0.527, "15 eV": 2.97, "20 eV": 8.23, "30 eV": 15.4, "50 eV": 21.5, "70 eV": 22.7, "100 eV": 22.1, "200 eV": 17.5, "500 eV": 10.2, "1000 eV": 6.15}, "its_peak": {"eV": 74, "Å²": 22.8}, "BEB_rate_coefficient_for_Maxwellian_electrons_m³_per_s": {"kT = 2 eV": {"value": 4.9e-16, "with_the_methods'_highest_and_lowest_ionisation_energies": [4.7e-16, 5.3e-16]}, "kT = 3 eV": {"value": 4.2e-15, "with_the_methods'_highest_and_lowest_ionisation_energies": [4.1e-15, 4.3e-15]}, "kT = 5 eV": {"value": 2.9e-14, "with_the_methods'_highest_and_lowest_ionisation_energies": [2.9e-14, 2.9e-14]}, "kT = 10 eV": {"value": 1.5e-13, "with_the_methods'_highest_and_lowest_ionisation_energies": [1.5e-13, 1.6e-13]}}, "on_G₀W₀'s_levels": {"G₀W₀_levels_[binding_eV,kinetic_eV,electrons,make-up]": [[9.1, 40.5, 2, "70% N 2p"], [11.1, 32.5, 2, "60% Cl 3p, 21% N 2p"], [11.2, 22.8, 4, "94% Cl 3p"], [11.5, 21.9, 2, "89% Cl 3p"], [11.5, 31.2, 2, "44% Cl 3p, 24% C 2p"], [11.7, 27.1, 2, "78% Cl 3p"], [12.2, 25.4, 2, "77% Cl 3p"], [12.5, 34.3, 4, "55% C 2p, 24% H 1s"], [13.5, 29.0, 2, "56% C 2p, 42% H 1s"], [13.5, 33.6, 2, "42% C 2p, 32% H 1s"], [14.1, 27.4, 2, "59% C 2p, 34% H 1s"], [14.4, 28.3, 2, "53% C 2p, 32% H 1s"], [15.6, 27.7, 4, "62% C 2p, 24% H 1s"], [16.2, 29.5, 2, "52% C 2p, 23% H 1s"], [18.5, 38.2, 2, "28% H 1s, 26% C 2p"], [22.6, 35.5, 4, "47% C 2s, 32% H 1s"], [23.6, 16.3, 4, "88% Cl 3s"], [23.9, 43.3, 2, "27% C 2s, 26% N 2s"], [27.2, 42.5, 2, "40% C 2s, 26% N 2s"], [33.1, 35.5, 6, "95% Y 4p"], [54.5, 24.5, 2, "98% Y 4s", "DFT's"], [279.9, 435.5, 8, "99% C 1s", "DFT's"], [391.4, 601.4, 2, "100% N 1s", "DFT's"]], "BEB_cross_section_Å²": {"10 eV": 0.135, "12 eV": 0.836, "15 eV": 4.12, "20 eV": 10.1, "30 eV": 18.1, "50 eV": 24.5, "70 eV": 25.6, "100 eV": 24.7, "200 eV": 19.3, "500 eV": 11.1, "1000 eV": 6.71}, "its_peak": {"eV": 70, "Å²": 25.6}, "BEB_rate_coefficient_for_Maxwellian_electrons_m³_per_s": {"kT = 2 eV": 6.3e-16, "kT = 3 eV": 5.4e-15, "kT = 5 eV": 3.6e-14, "kT = 10 eV": 1.8e-13}, "agreement": "Its first level, at 9.06 eV, is 3% above ωB97M-V's vertical ionisation energy. Its peak is 13% above that on Hartree–Fock's levels, and its rate at kT = 3 eV is 28% above theirs."}, "in_ωB97M-V": {"dipole_moment_D": 3.51, "mean_polarisability_Å³": 18.7}, "atoms_in_ωB97X-D3(BJ)_Å": "Y 0.000 0.000 0.000; Cl 0.751 0.792 2.203; Cl 1.547 -0.592 -1.837; C -2.131 -0.981 -2.369; C -3.003 -0.554 -1.183; C -3.930 0.594 -1.609; C -3.842 -1.747 -0.701; N -2.100 -0.108 -0.115; H -1.454 -1.806 -2.089; H -2.743 -1.333 -3.214; H -1.517 -0.140 -2.736; H -4.614 0.281 -2.414; H -4.542 0.932 -0.756; H -3.341 1.453 -1.966; H -4.524 -2.104 -1.490; H -3.188 -2.581 -0.401; H -4.452 -1.462 0.172; H -2.644 0.179 0.696", "run_times": ["ωB97X-D3(BJ) relaxations of a neutral species, with its vibrations, and its single points in four functionals and with spin–orbit coupling, and its ions at that structure, its Hartree–Fock orbitals and its dipole in small fields, in PySCF (18 atoms): 1,506 s on 8 vCPUs (AMD EPYC).", "ωB97X-D3(BJ) single points of a neutral and its cation, with the neutral's Hartree–Fock orbitals and G0W0 levels, in PySCF (18 atoms): 226 s on 8 vCPUs (Intel Xeon)."]}